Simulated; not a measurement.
{"property": "binding energies and charge levels of a defect pair", "host": "bixbyite In₂O₃", "formula": "In2O3", "space_group": "Ia-3", "defect": "Si on a site of In next to a vacancy of In", "symbol": "Si_In–v_In", "method": "The defects' values and the gaps are calculated by DFT, and not measured. The main ones are the hybrid HSE06's, with PBE0's and r²SCAN's beside them where those were obtained. The program is the DFT code (and for some runs version 0.2.0), a plane-wave PAW code, at 420 eV, with one mean-value k-point in each supercell. In every functional the cell is held at r²SCAN's lattice, and the host's sites and the distances between them are r²SCAN's. At each charge r²SCAN relaxed many starts in the small cell (sites, bonds made or broken, spins and random moves), and the best of those in the main cell. HSE06 then relaxed the best few at the charges that might be stable, with further starts where a carrier might settle on one atom. PBE0, whose gap is wider, relaxed HSE06's lowest states again. Charged cells have Kumagai and Oba's correction (Phys. Rev. B 89, 195205), by our own code, with the static permittivity. Band edges are the perfect crystal's in the same functional, a hybrid's from a coarse mesh plus r²SCAN's change to a fine one, and they aren't shifted to the measured gap. As a check of the size, r²SCAN's lowest structures were relaxed again in the large cell. There is no spin–orbit coupling, dispersion term or vibrational energy. Each run's spin is collinear and fixed. Open shells with no net spin were tried only on dangling bonds in a covalent crystal, or where some moments had turned over by themselves. Holes on separate anions were mostly tried only with parallel spins, so their net spin is undecided.", "known_error": "Against 60 measured levels of pairs, most of them in Si and none a deep one in an oxide, this method's HSE06 missed by 0.09 eV on average and by at most 0.42, so close levels or spins may be in the wrong order, and 14 of the 60 came out metastable or at or beyond a band's edge. Against 18 measured binding energies HSE06 missed by 0.21 eV on average and by at most 0.74, nearly always binding too strongly. Other functionals' values weren't checked against measurements. Levels in wide-gap oxides and nitrides are probably less sure, since they move with the share of exact exchange. The large cell moved about 95% of r²SCAN's levels and bindings by 0.09 eV or less, though it tends to move a layered host's further. Searching 61 defects again, with three times the random moves, found a lower state in HSE06 for 5 of them, by 0.2 to 0.5 eV, and at 7 of 183 stable charges.", "definitions": "The two parts are nearest neighbours of their kinds of site, and an interstitial lies beside its partner or on an atom beside it. A binding energy is the separate parts' energy less the pair's, so it's positive where they attract. At a fixed charge the parts share it in the cheapest way that their counted states allow, which may leave a hole (h⁺) or an electron (e⁻) to the crystal. At a given Fermi level each has its own stable charge, and electrons come and go at that level. A neutral defect is the lowest of its neutral state and its charged ones with their carriers given to the crystal, at the band's edge or self-trapped. Each charge has the lowest sites, shape and spin that were found for it, so a level may join states on unlike sites. Levels are thermodynamic. Stable charges, structures and unlabelled values are HSE06's. A level at or just beyond an edge is of a localised state, and may lie inside the real gap, above all where HSE06's is too narrow. Another functional's values are for the same charges, from its own valence band, and may lie outside its own gap. They're left out where no such state was obtained in it, or its lowest isn't counted. A state isn't counted if a carrier has over 30% of its weight spread on the far half of the atoms, so shallow, hydrogen-like levels are missing, and such a donor or acceptor shows as charged across the gap. Nor is one in which the host breaks down at an extreme charge, by joining its anions with more holes than the parts bring or by further atoms leaving their sites, though most that have a milder charge's shape do count, as do most pairs with v_O at +2. Such states weren't searched in full. A state's energy is its cell's less the perfect cell's, with its electrons exchanged at the valence band's top and no reservoir for its atoms. Its nearest atoms are in Å from its middle. An atom's moment is the spin in its share of the cell, which can be a neighbour's dangling bond's. A small v is a vacancy.", "notes_with_values_in_HSE06_unless_they_name_another_method": ["Some of these results are doubtful; see the notes after them."], "band_gap_eV": {"HSE06": 2.6, "PBE0": 3.3, "r2SCAN": 1.66}, "binding_energies": {"at_fixed_charge": [{"reaction": "Si_In(+1) + v_In(+2) → Si_In–v_In(+3)", "binding_eV": {"HSE06": 0.83, "PBE0": 0.83, "r2SCAN": 0.75, "r2SCAN_in_the_large_cell": 0.6}}, {"reaction": "Si_In(+1) + v_In(+1) → Si_In–v_In(+2)", "binding_eV": {"HSE06": 1.07, "PBE0": 1.08, "r2SCAN": 0.93, "r2SCAN_in_the_large_cell": 0.83}}, {"reaction": "Si_In(+1) + v_In(0) → Si_In–v_In(+1)", "binding_eV": {"HSE06": 1.25, "PBE0": 1.26, "r2SCAN": 1.19, "r2SCAN_in_the_large_cell": 1.13}}, {"reaction": "Si_In(+1) + v_In(-3) → Si_In–v_In(-2)", "binding_eV": {"HSE06": 1.71, "PBE0": 1.73, "r2SCAN": 1.6, "r2SCAN_in_the_large_cell": 1.54}}], "by_fermi_level_in_HSE06": [{"fermi_level": "the host's own trapped hole's", "reaction": "Si_In(+1) + v_In(+2) → Si_In–v_In(+3)", "binding_eV": {"HSE06": 0.83}}, {"fermi_level": "mid-gap", "reaction": "Si_In(+1) + v_In(0) → Si_In–v_In(+1)", "binding_eV": {"HSE06": 1.25}}, {"fermi_level": "the conduction band's bottom", "reaction": "Si_In(+1) + v_In(-3) → Si_In–v_In(-2)", "binding_eV": {"HSE06": 1.71}}], "between_neutral_defects_in_HSE06": {"binding_eV": {"HSE06": 1.89}, "with_their_carriers_in_the_crystal": ["Si_In(+1)"]}}, "stable_charges_in_HSE06": [3, 2, 1, -2], "charge_transition_levels": [{"transition": "(+3/+2)", "above_valence_band_eV": {"HSE06": 0.32, "PBE0": 0.7, "r2SCAN": -0.32, "r2SCAN_in_the_large_cell": -0.35}, "below_conduction_band_in_HSE06_eV": 2.28}, {"transition": "(+2/+1)", "above_valence_band_eV": {"HSE06": 0.65, "PBE0": 1.04, "r2SCAN": 0.04, "r2SCAN_in_the_large_cell": 0.03}, "below_conduction_band_in_HSE06_eV": 1.95}, {"transition": "(+1/-2)", "above_valence_band_eV": {"HSE06": 1.93, "PBE0": 2.31, "r2SCAN": 1.17, "r2SCAN_in_the_large_cell": 1.17}, "below_conduction_band_in_HSE06_eV": 0.67}], "levels_of_metastable_charges_between": [{"transition": "(+1/0)", "above_valence_band_eV": {"HSE06": 1.96, "PBE0": 2.35, "r2SCAN": 1.16, "r2SCAN_in_the_large_cell": 1.11}, "below_conduction_band_in_HSE06_eV": 0.64}, {"transition": "(0/-1)", "above_valence_band_eV": {"HSE06": 2.25, "r2SCAN": 1.43}, "below_conduction_band_in_HSE06_eV": 0.35}, {"transition": "(-1/-2)", "above_valence_band_eV": {"HSE06": 1.57, "r2SCAN": 0.91}, "below_conduction_band_in_HSE06_eV": 1.03}], "parts_alone": {"Si_In": {"stable_charges_in_HSE06": [1], "charge_transition_levels": []}, "v_In": {"stable_charges_in_HSE06": [2, 1, 0, -3], "charge_transition_levels": [{"transition": "(+2/+1)", "above_valence_band_eV": {"HSE06": 0.56, "PBE0": 0.95, "r2SCAN": -0.13, "r2SCAN_in_the_large_cell": -0.11}, "below_conduction_band_in_HSE06_eV": 2.04}, {"transition": "(+1/0)", "above_valence_band_eV": {"HSE06": 0.83, "PBE0": 1.21, "r2SCAN": 0.29, "r2SCAN_in_the_large_cell": 0.33}, "below_conduction_band_in_HSE06_eV": 1.78}, {"transition": "(0/-3)", "above_valence_band_eV": {"HSE06": 2.08, "PBE0": 2.47, "r2SCAN": 1.3, "r2SCAN_in_the_large_cell": 1.3}, "below_conduction_band_in_HSE06_eV": 0.52}], "levels_of_metastable_charges_between": [{"transition": "(0/-1)", "above_valence_band_eV": {"HSE06": 2.13, "PBE0": 2.52, "r2SCAN": 1.32, "r2SCAN_in_the_large_cell": 1.31}, "below_conduction_band_in_HSE06_eV": 0.47}, {"transition": "(-1/-2)", "above_valence_band_eV": {"HSE06": 2.35, "PBE0": 2.73, "r2SCAN": 1.36, "r2SCAN_in_the_large_cell": 1.39}, "below_conduction_band_in_HSE06_eV": 0.25}, {"transition": "(-2/-3)", "above_valence_band_eV": {"HSE06": 1.77, "PBE0": 2.16, "r2SCAN": 1.23, "r2SCAN_in_the_large_cell": 1.21}, "below_conduction_band_in_HSE06_eV": 0.83}]}}, "states": [{"method": "HSE06", "charge": 3, "stable_for_fermi_levels_eV": [0.0, 0.32], "net_spin_μB": 1, "structure": "One Si lies 0.35 Å from a 6-fold site of In, with 4 O at 1.64 to 1.67 Å. A 6-fold site of In is empty, 3.48 Å from the Si. Of the host's other atoms, these have drawn together: O–O from 2.96 to 1.30 Å. Of the host's other atoms, these have drawn apart: In–O from 2.23 to 3.08 Å and In–O from 2.14 to 3.02 Å. Its largest moments, in μB, are 0.90 on O, 0.78 on O, -0.51 on O, -0.45 on O and 0.18 on O. With opposed moments it may be a broken-symmetry stand-in, in which case the true spin state and the gaps to other spins may differ.", "energy_eV": {"HSE06": 10568.489}, "of_which_Kumagai_Oba_correction_eV": 0.269, "nearest_atoms": ["Si 0.11 -1.25 1.21", "O -1.03 -0.49 0.30", "O 1.11 -0.24 2.08", "O 1.15 -2.18 0.30", "O -0.71 -2.32 2.19", "O 1.61 0.89 -0.83", "O 1.63 1.77 -1.79", "O -0.99 -0.15 -2.89", "O -1.33 2.84 -2.49", "O -0.99 2.70 0.47", "O -1.05 0.39 2.96"], "next_state_found": {"method": "HSE06", "higher_by_eV": {"HSE06": 0.01}, "net_spin_μB": 3, "structure": "One Si lies 0.33 Å from a 6-fold site of In, with 4 O at 1.64 to 1.68 Å. A 6-fold site of In is empty, 3.49 Å from the Si. Of the host's other atoms, these have drawn together: O–O from 2.96 to 1.30 Å. Of the host's other atoms, these have drawn apart: In–O from 2.23 to 3.09 Å and In–O from 2.14 to 2.99 Å. Its largest moments, in μB, are 0.91 on O, 0.82 on O, 0.51 on O, 0.46 on O and 0.12 on O."}}, {"method": "HSE06", "charge": 2, "stable_for_fermi_levels_eV": [0.32, 0.65], "net_spin_μB": 0, "structure": "One Si lies on a 6-fold site of In, with 4 O at 1.64 to 1.70 Å. A 6-fold site of In is empty, 3.51 Å from the Si. Of the host's other atoms, these have drawn together: O–O from 2.96 to 1.30 Å. Of the host's other atoms, these have drawn apart: In–O from 2.23 to 3.08 Å and In–O from 2.14 to 2.84 Å. Its largest moments, in μB, are 0.90 on O, -0.51 on O and -0.44 on O. With opposed moments it may be a broken-symmetry stand-in, in which case the true spin state and the gaps to other spins may differ.", "energy_eV": {"HSE06": 10568.81}, "of_which_Kumagai_Oba_correction_eV": -0.087, "nearest_atoms": ["Si 0.15 -1.24 1.23", "O -0.97 -0.52 0.27", "O 1.30 -0.32 2.04", "O -0.67 -2.35 2.18", "O 1.16 -2.23 0.29", "O 1.59 0.87 -0.87", "O 1.60 1.74 -1.83", "O -1.02 -0.16 -2.91", "O -1.37 2.83 -2.52", "O -1.03 2.69 0.46", "O -1.17 0.35 2.91"], "next_state_found": {"method": "HSE06", "higher_by_eV": {"HSE06": 0.0}, "net_spin_μB": 2, "structure": "One Si lies on a 6-fold site of In, with 4 O at 1.64 to 1.70 Å. A 6-fold site of In is empty, 3.51 Å from the Si. Of the host's other atoms, these have drawn together: O–O from 2.96 to 1.30 Å. Of the host's other atoms, these have drawn apart: In–O from 2.23 to 3.09 Å and In–O from 2.14 to 2.84 Å. Its largest moments, in μB, are 0.91 on O, 0.51 on O and 0.45 on O."}}, {"method": "HSE06", "charge": 1, "stable_for_fermi_levels_eV": [0.65, 1.93], "net_spin_μB": 1, "structure": "One Si lies 0.30 Å from a 6-fold site of In, with 4 O at 1.64 to 1.70 Å. A 6-fold site of In is empty, 3.51 Å from the Si. Of the host's other atoms, these have drawn together: O–O from 2.96 to 1.30 Å. Of the host's other atoms, these have drawn apart: In–O from 2.23 to 3.08 Å and In–O from 2.14 to 2.85 Å. Its largest moments, in μB, are 0.50 on O and 0.46 on O.", "energy_eV": {"HSE06": 10569.463}, "of_which_Kumagai_Oba_correction_eV": -0.172, "nearest_atoms": ["Si 0.15 -1.24 1.23", "O -0.97 -0.53 0.28", "O 1.30 -0.32 2.04", "O -0.67 -2.35 2.19", "O 1.16 -2.23 0.29", "O 1.60 0.85 -0.84", "O 1.62 1.73 -1.80", "O -1.38 2.79 -2.56", "O -1.04 -0.22 -2.93", "O -1.04 2.70 0.50", "O -1.17 0.35 2.91"], "next_state_found": {"method": "HSE06", "higher_by_eV": {"HSE06": 1.01}, "net_spin_μB": 1, "structure": "One Si lies 0.30 Å from a 6-fold site of In, with 4 O at 1.64 to 1.70 Å. A 6-fold site of In is empty, 3.50 Å from the Si. Of the host's other atoms, these have drawn together: O–O from 2.96 to 1.45 Å. Of the host's other atoms, these have drawn apart: In–O from 2.23 to 2.96 Å and In–O from 2.14 to 2.87 Å. Its largest moments, in μB, are 0.86 on O."}}, {"method": "HSE06", "charge": 0, "stable_for_fermi_levels_eV": null, "net_spin_μB": 0, "structure": "One Si lies 0.30 Å from a 6-fold site of In, with 4 O at 1.64 to 1.70 Å. A 6-fold site of In is empty, 3.51 Å from the Si. Of the host's other atoms, these have drawn together: O–O from 2.96 to 1.45 Å. Of the host's other atoms, these have drawn apart: In–O from 2.23 to 2.98 Å and In–O from 2.14 to 2.86 Å.", "energy_eV": {"HSE06": 10571.426}, "of_which_Kumagai_Oba_correction_eV": 0}, {"method": "HSE06", "charge": -1, "stable_for_fermi_levels_eV": null, "net_spin_μB": 1, "structure": "One O lies between the sites, with 1 Si at 1.64 Å, 1 In at 2.14 Å and 3 O at 2.20 to 2.70 Å. One Si lies 0.51 Å from a 6-fold site of In, with 4 O at 1.62 to 1.69 Å. A 6-fold site of In is empty, 3.12 Å from the O and 3.42 Å from the Si. A 4-fold site of O is empty, 1.29 Å from the O and 2.39 Å from the Si. The two empty sites are 2.18 Å apart. Those two atoms are 1.64 Å apart. Its largest moments, in μB, are 0.70 on O and 0.27 on O.", "energy_eV": {"HSE06": 10573.678}, "of_which_Kumagai_Oba_correction_eV": 0.4}, {"method": "HSE06", "charge": -2, "stable_for_fermi_levels_eV": [1.93, 2.6], "net_spin_μB": 0, "structure": "One Si lies 0.54 Å from a 6-fold site of In, with 4 O at 1.63 to 1.68 Å. A 6-fold site of In is empty, 3.37 Å from the Si.", "energy_eV": {"HSE06": 10575.252}, "of_which_Kumagai_Oba_correction_eV": 1.088, "nearest_atoms": ["Si 1.29 0.00 -1.08", "O 0.69 1.30 -0.31", "O 2.57 -0.75 -0.29", "O 0.27 -1.29 -0.77", "O 2.10 0.55 -2.45", "O 0.16 -1.09 2.58", "O -2.73 1.13 -0.47", "O -2.89 -1.45 2.26", "O -2.49 1.60 2.59", "O -0.50 1.52 -2.84", "In 1.22 -2.12 1.10"], "next_state_found": {"method": "HSE06", "higher_by_eV": {"HSE06": 0.14}, "net_spin_μB": 0, "structure": "One Si lies 0.30 Å from a 6-fold site of In, with 4 O at 1.63 to 1.70 Å. A 6-fold site of In is empty, 3.94 Å from the Si."}}], "search": {"charges_tried": [-4, -3, -2, -1, 0, 1, 2, 3, 4], "r2SCAN_relaxations_in_the_small_cell": 585, "r2SCAN_relaxations_in_the_main_cell": 68, "HSE06_relaxations": 45}, "host_crystal": {"lattice": "relaxed in r²SCAN", "primitive_cell_Å": ["5.0785 5.0785 5.0785", "5.0785 -5.0785 -5.0785", "-5.0785 5.0785 -5.0785"], "atoms_Å": ["In 0.0000 0.0000 0.0000", "In 0.0000 5.0785 0.0000", "In 0.0000 0.0000 -5.0785", "In 5.0785 0.0000 0.0000", "In -2.1945 5.0785 -2.5393", "In 7.2731 0.0000 -2.5393", "In 2.1945 0.0000 -2.5393", "In 2.8840 5.0785 -2.5393", "In 2.5393 2.8840 0.0000", "In 2.5393 2.1945 -5.0785", "In 7.6178 2.1945 0.0000", "In -2.5393 2.8840 -5.0785", "In 0.0000 2.5393 -7.2731", "In 5.0785 2.5393 2.1945", "In 5.0785 2.5393 -2.8840", "In 0.0000 2.5393 -2.1945", "O 0.9685 1.4232 -3.7361", "O 4.1100 3.6553 -1.3424", "O -0.9685 3.6553 -3.7361", "O 6.0471 1.4232 -1.3424", "O 0.9685 8.7339 -1.3424", "O 4.1100 -3.6553 -3.7361", "O -0.9685 6.5017 -1.3424", "O 6.0471 -1.4232 -3.7361", "O 1.3424 6.0471 -3.6553", "O 3.7361 -0.9685 -1.4232", "O 1.3424 4.1100 -1.4232", "O 3.7361 0.9685 -3.6553", "O 3.7361 6.0471 3.6553", "O 1.3424 -0.9685 -8.7339", "O 3.7361 4.1100 1.4232", "O 1.3424 0.9685 -6.5017", "O 1.4232 6.4210 0.9685", "O 3.6553 -1.3424 -6.0471", "O 3.6553 6.4210 -0.9685", "O 1.4232 -1.3424 -4.1100", "O 3.6553 3.7361 -4.1100", "O 1.4232 1.3424 -0.9685", "O 1.4232 3.7361 -6.0471", "O 3.6553 1.3424 0.9685"], "static_permittivity_in_r2SCAN_xx_yy_zz": [10.5, 10.5, 10.5], "supercells": {"small": {"atoms": 80, "nearest_image_Å": 10.2}, "main": {"atoms": 160, "nearest_image_Å": 14.4, "matrix": [[-1, 1, 0], [-1, -1, -2], [-1, -2, -1]], "k_point": [-0.02, 0.52, -0.25]}, "large": {"atoms": 320, "nearest_image_Å": 17.6}}}, "notes_on_the_results": {"notes_with_values_in_HSE06_unless_they_name_another_method": ["Si_In–v_In(+3) has another spin within 0.1 eV, so its spin is undecided.", "Si_In–v_In(+3) has more bonds between the host's anions than at -2, so its further holes may be held by the rearranged host as much as by the defect.", "Si_In–v_In(+2) has another spin within 0.1 eV, so its spin is undecided.", "Si_In–v_In(+2) has more bonds between the host's anions than at -2, so its further holes may be held by the rearranged host as much as by the defect.", "Si_In–v_In(+1) has more bonds between the host's anions than at -2, so its further holes may be held by the rearranged host as much as by the defect.", "Si_In–v_In(+2) has a state in which atoms of the host have joined or left their sites to take the further holes, which isn't counted. It would lie under the less positive charges for a Fermi level below 0.91 eV. The state that is given lies 0.26 eV above it.", "Si_In–v_In(+3) has a state in which atoms of the host have joined or left their sites to take the further holes, which isn't counted. It would lie under the less positive charges for a Fermi level below 0.57 eV. The state that is given lies 0.25 eV above it.", "Si_In–v_In(+4) has a state in which atoms of the host have joined or left their sites to take the further holes, which isn't counted. It would lie under the less positive charges for a Fermi level below 0.30 eV.", "v_In(+2) is metastable: in r²SCAN the same atoms are 0.21 eV lower as another defect, which isn't counted and wasn't itself searched. There: One O lies 0.93 Å from a 6-fold site of In, with 2 O at 1.32 to 1.39 Å. A 4-fold site of O is empty, 2.07 Å from the O. Of the host's other atoms, these have drawn apart: In–O from 2.21 to 2.97 Å. Its largest moments, in μB, are 0.36 on O, 0.30 on O and 0.17 on O.", "v_In(+2) has another spin within 0.1 eV, so its spin is undecided.", "v_In(+2) has more bonds between the host's anions than at -3, so its further holes may be held by the rearranged host as much as by the defect.", "v_In(+1) has more bonds between the host's anions than at -3, so its further holes may be held by the rearranged host as much as by the defect.", "v_In(+1) has a state in which atoms of the host have joined or left their sites to take the further holes, which isn't counted. It would lie under the less positive charges for a Fermi level below 1.14 eV. The state that is given lies 0.32 eV above it.", "v_In(+2) has a state in which atoms of the host have joined or left their sites to take the further holes, which isn't counted. It would lie under the less positive charges for a Fermi level below 0.83 eV. The state that is given lies 0.27 eV above it.", "In HSE06 the host traps a hole by itself, 0.11 eV from the band's edge, so a further one that a defect holds no more than 0.05 eV deeper isn't counted."]}, "run_times": ["search of many r²SCAN relaxations, four at a time, in the small cell, 14 runs (79 to 80 atoms): 819 to 4,005 s each on 16 vCPUs (AMD EPYC).", "r²SCAN relaxation, in the main cell, 69 runs: 64 to 995 s each on 8 vCPUs (AMD EPYC, Intel Xeon).", "HSE06 band edges, in the primitive cell (40 atoms): 15 s on 32 vCPUs (AMD EPYC).", "r²SCAN band edges, in the primitive cell, 2 runs (40 atoms): 7 to 12 s each on 32 vCPUs (AMD EPYC).", "HSE06 relaxation, in the main cell, 46 runs: 6 to 29 s each on one H100.", "r²SCAN relaxation, in the large cell: 54 s on 32 vCPUs (AMD EPYC).", "r²SCAN relaxation, in the large cell, 5 runs: 7 to 17 s each on one H100.", "PBE0 relaxation, in the main cell, 6 runs: 6 to 12 s each on one H100.", "PBE0 band edges, in the primitive cell (40 atoms): 12 s on 32 vCPUs (AMD EPYC)."]}